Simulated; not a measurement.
{"property": "hyperfine couplings of a paramagnetic defect, as ESR and ENDOR would see them", "host": "zinc-blende GaAs", "formula": "GaAs", "defect": "S on a site of As next to a vacancy of Ga", "symbol": "S_As–v_Ga", "charge": -1, "spin_S": "1/2", "method": "Every coupling is calculated by DFT, and not measured, in the plane-wave PAW program VASP 6.6.1 (a patched build), with the tensors as in Szász, Hornos, Marsman and Gali (Phys. Rev. B 88, 075202). Each is under its method's name: the screened hybrid HSE06; DD-PBE0, an unscreened hybrid with a share of 1/ε∞ = 0.086 of exact exchange (with ε∞ from r²SCAN in our DFT code); the meta-GGA r²SCAN; or the GGA PBEsol. With less exact exchange a trapped carrier tends to spread further. The cell has 216 sites, on r²SCAN's lattice from our DFT code, with one mean-value k-point, a cutoff of 280 eV and the PAW files As_GW, Ga_GW and S_GW. The starting structure and the spin came from an earlier search over sites, shapes and spins, in r²SCAN and HSE06 in our DFT code. That state was first relaxed more tightly in HSE06 in that program. HSE06 relaxed it at that spin, aiming at forces under 0.05 eV/Å. Each method was then made self-consistent at that one structure and spin, from HSE06's orbitals. To show the one k-point's error, which is probably smaller in the hybrids, PBEsol was also run on a 2×2×2 Monkhorst–Pack mesh. It leaves out the frozen core's polarisation at As, Ga and S. No quadrupole coupling is given for Ga, as the field gradient there depends too much on the PAW file or on spin–orbit coupling. The calculation is scalar-relativistic, with no spin–orbit coupling, and so has no g shift and no orbital term. It has no vibrations either. Nuclear spins, moments and abundances are from EasySpin's table, after Stone (IAEA INDC(NDS)-0658 and 0650).", "lab_check": "For nuclei other than transition-metal guests' own, the method passed its check against 73 measured couplings of 45 centres: HSE06's median error in a coupling's size was 7%, with 65 within 30%. DD-PBE0's was 7%, r²SCAN's 10% and PBEsol's 19%. HSE06's median error in 16 measured quadrupole couplings' sizes was 8%, and 58 of 71 centres had the point group of their source's model. Signs weren't checked, and many of the measured values were read from abstracts or from others' tables. Another 8 measured centres have no finished calculation.", "known_error": "In tests in HSE06 on a few centres, the largest coupling of the atom with the most spin changed by up to 7% in a cell twice as large (5 centres, in SiC, AlN, Si₃N₄ and HfO₂), by up to 3% with a higher cutoff and finer grids (9 centres), and by under 1% when relaxed further (10). In the first two of those tests, weaker couplings changed by up to 11% and 6%. All of those were at the Γ point. For five more centres in smaller cells of InGaZnO₄, In₂O₃ and ZnO, three of them at a mean-value point, the higher cutoff and finer grids changed none by over 4%. In narrower gaps the spin reaches further, and the errors are larger: for Se⁺ in Si, in PBEsol, 512 sites on a mesh changed the nearest Si's coupling by about 20%, and a weaker one by over a factor of two. Each PAW file was tested on a few small radicals or free ions, against all-electron X2C in PySCF in the same functional, with the coupling's operator by our own code. Each isotope below has VASP's error in a for the worst test with s-like spin, and for the worst with pure p or d spin, whose a comes from polarisation alone, where there was such a test. Those errors are percentages of the all-electron HSE06 value, and a positive one lies on the side away from zero. With p or d spin, much of r²SCAN's and PBEsol's difference from HSE06 in a is this error in the core's treatment, so b and the atoms' spins compare the functionals more fairly. The field gradients weren't tested in that way. Quadrupole couplings of B, Zn, Ga, Ge and In may be somewhat off. Searching 61 defects again, with three times the random moves, found a lower state at 7 of their 183 stable charges (4%).", "definitions": "Couplings are for H = S·A·I, with the state's whole spin S, and include the sign of the isotope's magnetic moment. The isotropic part a is the contact term. The axial part b is half of the dipolar principal value of largest size, so an axial tensor has a + 2b along its axis and a − b across it. At g = 2, 28.0 MHz splits a line by 1 mT. Vzz is the electric field gradient's principal value of largest size, and η is |Vxx − Vyy|/|Vzz|. In the methods other than HSE06, b and Vzz are from the principal values whose axes lie nearest to HSE06's. An atom's spin is the net spin, in electrons, of all the space that is nearer to it than to any other atom, so a vacancy's is shared among its neighbours. The parts by angular momentum are those within its PAW sphere, which misses much of a diffuse orbital and can take in some of a neighbour's. Places are in Å from the defect's middle. They and the axes are in the Cartesian frame of the primitive cell below. A small v is a vacancy.", "notes": ["In PBEsol on the mesh a level is partly filled, or a filled one lies above an empty one, so there the state isn't a gapped ground state at this spin.", "The energy changes little in HSE06 as the spin is shared otherwise among its atoms, so a real centre may share it otherwise, or show an average."], "structure_in_HSE06": {"in_words": "One S lies on a 4-fold site of As, with 3 Ga at 2.37 to 2.38 Å. A 4-fold site of Ga is empty, 2.56 Å from the S.", "atoms_as_element_x_y_z_spin": ["S 0.74 0.74 0.74 0.00", "As -2.02 0.48 -1.95 0.04", "As 0.47 -2.03 -1.96 0.04", "Ga 2.10 -0.67 2.07 0.00", "Ga -0.67 2.10 2.07 0.00", "Ga 2.08 2.08 -0.68 0.00", "As -2.15 -2.16 0.62 0.54"]}, "spin_on_all_atoms_by_element": {"HSE06": {"As": 0.87, "Ga": 0.13, "S": 0.0}, "DD-PBE0": {"As": 0.85, "Ga": 0.14, "S": 0.01}, "r²SCAN": {"As": 0.87, "Ga": 0.13, "S": 0.01}, "PBEsol": {"As": 0.83, "Ga": 0.17, "S": 0.01}, "PBEsol on the mesh": {"As": 0.82, "Ga": 0.17, "S": 0.01}}, "isotopes": {"³³S": {"I": "3/2", "γ/2π_MHz/T": 3.272, "Q_barn": -0.0678, "natural_abundance_percent": 0.76, "tests_on_radicals": {"with s-like spin": {"all_electron_a_in_HSE06_MHz": 230, "VASP's_error_percent": {"HSE06": 1, "r²SCAN": -3, "PBEsol": 3}}, "with pure p spin": {"all_electron_a_in_HSE06_MHz": 34.3, "VASP's_error_percent": {"HSE06": -1, "r²SCAN": -18, "PBEsol": 18}}, "VASP's_error_in_b_in_HSE06_percent": 0}}, "⁷⁵As": {"I": "3/2", "γ/2π_MHz/T": 7.315, "Q_barn": 0.314, "natural_abundance_percent": 100.0, "tests_on_radicals": {"with s-like spin": {"all_electron_a_in_HSE06_MHz": 1127, "VASP's_error_percent": {"HSE06": 2, "r²SCAN": -3, "PBEsol": 3}}, "with pure p spin": {"all_electron_a_in_HSE06_MHz": -25.0, "VASP's_error_percent": {"HSE06": 43, "r²SCAN": 218, "PBEsol": -30}}, "VASP's_error_in_b_in_HSE06_percent": 1}}, "⁶⁹Ga": {"I": "3/2", "γ/2π_MHz/T": 10.248, "Q_barn": 0.171, "natural_abundance_percent": 60.108, "tests_on_radicals": {"with s-like spin": {"all_electron_a_in_HSE06_MHz": 1783, "VASP's_error_percent": {"HSE06": 1, "r²SCAN": -4, "PBEsol": 1}}, "with pure p spin": {"all_electron_a_in_HSE06_MHz": -310, "VASP's_error_percent": {"HSE06": 6, "r²SCAN": 39, "PBEsol": 2}}, "VASP's_error_in_b_in_HSE06_percent": 3}}}, "about_the_shells": "No symmetry was imposed on the runs. The approximate point group has those of the crystal's operations that keep the nearby atoms within 0.07 Å (0.2 Å in a flexible network, if its bonds match), and the main spins and their couplings within 15%, in HSE06 or on a mesh if one was run. Spins and tensors are averaged over it, since the supercell and its k-point often have less symmetry than the defect. Where they split like nuclei by more than that, the group found is too low. A shell is the nuclei of one element that lie about as far from the defect's middle and whose principal values match within about 5% of the largest, by symmetry or by chance. Its values are their mean, and its place, neighbours and axis are those of one of them. Only the defect's own atoms, those with the most spin and the most strongly coupled are given, and none that lies nearly as close to the defect's image in the next cell. The values are for one frozen structure, whose spin can be gathered on fewer atoms than ESR finds. A real centre that hops or tunnels between like distortions shows their average, and one on another of the host's sites may differ.", "approximate_point_group": "Cs", "shells": [{"nucleus": "³³S", "count": 1, "role": "the defect's own", "place_Å": "0.74 0.74 0.74", "from_the_nearest_atom_with_the_most_spin_Å": 4.09, "neighbours": "3 Ga at 2.37 to 2.38 Å", "spin_on_each_atom": {"HSE06": 0.004, "DD-PBE0": 0.005, "r²SCAN": 0.005, "PBEsol": 0.005, "PBEsol on the mesh": 0.005}, "spin_in_its_sphere_in_HSE06": {"p": 0.002}, "isotropic_a_MHz": {"HSE06": -0.23, "DD-PBE0": -0.18, "r²SCAN": 0.26, "PBEsol": -0.03, "PBEsol on the mesh": -0.28}, "axial_b_MHz": {"HSE06": 0.37, "DD-PBE0": 0.4, "r²SCAN": 0.39, "PBEsol": 0.44, "PBEsol on the mesh": 0.26}, "principal_values_in_HSE06_MHz": [-0.6, -0.59, 0.5], "axis_of_b_in_HSE06": "0.68 0.68 -0.29", "quadrupole_coupling_eQVzz/h_MHz": {"HSE06": 19.9, "DD-PBE0": 19.6, "r²SCAN": 19.3, "PBEsol": 19.2, "PBEsol on the mesh": 19.0}, "η_in_HSE06": 0.05}, {"nucleus": "⁷⁵As", "count": 1, "role": "the one with the most spin in HSE06", "place_Å": "-2.15 -2.16 0.62", "neighbours": "3 Ga at 2.44 to 2.45 Å", "spin_on_each_atom": {"HSE06": 0.536, "DD-PBE0": 0.436, "r²SCAN": 0.47, "PBEsol": 0.349, "PBEsol on the mesh": 0.327}, "spin_in_its_sphere_in_HSE06": {"s": 0.02, "p": 0.266, "d": -0.001}, "isotropic_a_MHz": {"HSE06": 345, "DD-PBE0": 264, "r²SCAN": 309, "PBEsol": 234, "PBEsol on the mesh": 223}, "axial_b_MHz": {"HSE06": 177, "DD-PBE0": 144, "r²SCAN": 157, "PBEsol": 114, "PBEsol on the mesh": 106}, "principal_values_in_HSE06_MHz": [699, 168, 167], "axis_of_b_in_HSE06": "-0.57 -0.57 0.59", "quadrupole_coupling_eQVzz/h_MHz": {"HSE06": 103, "DD-PBE0": 67.1, "r²SCAN": 73.5, "PBEsol": 39.2, "PBEsol on the mesh": 33.4}, "η_in_HSE06": 0.16}, {"nucleus": "⁷⁵As", "count": 2, "place_Å": "0.47 -2.03 -1.96", "from_the_nearest_atom_with_the_most_spin_Å": 3.68, "neighbours": "3 Ga at 2.42 to 2.45 Å", "spin_on_each_atom": {"HSE06": 0.044, "DD-PBE0": 0.051, "r²SCAN": 0.049, "PBEsol": 0.051, "PBEsol on the mesh": 0.059}, "spin_in_its_sphere_in_HSE06": {"s": 0.005, "p": 0.021}, "isotropic_a_MHz": {"HSE06": 124, "DD-PBE0": 112, "r²SCAN": 129, "PBEsol": 101, "PBEsol on the mesh": 115}, "axial_b_MHz": {"HSE06": 13.8, "DD-PBE0": 15.4, "r²SCAN": 15.1, "PBEsol": 14.9, "PBEsol on the mesh": 16.2}, "principal_values_in_HSE06_MHz": [152, 111, 110], "axis_of_b_in_HSE06": "-0.65 0.29 0.70", "quadrupole_coupling_eQVzz/h_MHz": {"HSE06": -45.9, "DD-PBE0": -41.0, "r²SCAN": -43.7, "PBEsol": -36.7, "PBEsol on the mesh": -36.2}, "η_in_HSE06": 0.28}, {"nucleus": "⁷⁵As", "count": 2, "place_Å": "-4.97 -2.15 3.48", "from_the_nearest_atom_with_the_most_spin_Å": 4.01, "neighbours": "4 Ga at 2.45 to 2.48 Å", "spin_on_each_atom": {"HSE06": 0.044, "DD-PBE0": 0.044, "r²SCAN": 0.045, "PBEsol": 0.041, "PBEsol on the mesh": 0.037}, "spin_in_its_sphere_in_HSE06": {"s": 0.002, "p": 0.025}, "isotropic_a_MHz": {"HSE06": 27.8, "DD-PBE0": 21.4, "r²SCAN": 31.1, "PBEsol": 21.9, "PBEsol on the mesh": 21.0}, "axial_b_MHz": {"HSE06": 17.4, "DD-PBE0": 17.0, "r²SCAN": 17.6, "PBEsol": 15.7, "PBEsol on the mesh": 14.1}, "principal_values_in_HSE06_MHz": [62.6, 10.9, 9.89], "axis_of_b_in_HSE06": "0.65 0.40 -0.65", "quadrupole_coupling_eQVzz/h_MHz": {"HSE06": 13.0, "DD-PBE0": 11.5, "r²SCAN": 11.6, "PBEsol": 9.52, "PBEsol on the mesh": 8.29}, "η_in_HSE06": 0.38}, {"nucleus": "⁶⁹Ga", "count": 2, "place_Å": "-0.84 1.98 -3.48", "from_the_nearest_atom_with_the_most_spin_Å": 5.97, "neighbours": "4 As at 2.44 to 2.49 Å", "spin_on_each_atom": {"HSE06": 0.019, "DD-PBE0": 0.019, "r²SCAN": 0.02, "PBEsol": 0.019, "PBEsol on the mesh": 0.018}, "spin_in_its_sphere_in_HSE06": {"s": 0.003, "p": 0.013, "d": 0.002}, "isotropic_a_MHz": {"HSE06": 49.2, "DD-PBE0": 44.1, "r²SCAN": 48.1, "PBEsol": 42.3, "PBEsol on the mesh": 41.0}, "axial_b_MHz": {"HSE06": 5.74, "DD-PBE0": 5.98, "r²SCAN": 6.26, "PBEsol": 5.65, "PBEsol on the mesh": 5.05}, "principal_values_in_HSE06_MHz": [60.7, 43.7, 43.2], "axis_of_b_in_HSE06": "0.63 0.56 -0.54"}, {"nucleus": "⁶⁹Ga", "count": 1, "place_Å": "-3.56 -3.57 -0.79", "from_the_nearest_atom_with_the_most_spin_Å": 2.44, "neighbours": "4 As at 2.44 to 2.47 Å", "spin_on_each_atom": {"HSE06": 0.011, "DD-PBE0": 0.012, "r²SCAN": 0.009, "PBEsol": 0.012, "PBEsol on the mesh": 0.011}, "spin_in_its_sphere_in_HSE06": {"s": -0.003, "p": 0.001, "d": 0.008}, "isotropic_a_MHz": {"HSE06": -52.6, "DD-PBE0": -37.7, "r²SCAN": -38.5, "PBEsol": -22.7, "PBEsol on the mesh": -20.9}, "axial_b_MHz": {"HSE06": 3.21, "DD-PBE0": 2.91, "r²SCAN": 2.69, "PBEsol": 2.55, "PBEsol on the mesh": 2.18}, "principal_values_in_HSE06_MHz": [-57.6, -54.0, -46.2], "axis_of_b_in_HSE06": "0.63 0.63 0.45"}, {"nucleus": "⁷⁵As", "count": 1, "place_Å": "-4.98 -4.98 0.66", "from_the_nearest_atom_with_the_most_spin_Å": 4.0, "neighbours": "4 Ga at 2.45 to 2.47 Å", "spin_on_each_atom": {"HSE06": 0.041, "DD-PBE0": 0.041, "r²SCAN": 0.042, "PBEsol": 0.039, "PBEsol on the mesh": 0.035}, "spin_in_its_sphere_in_HSE06": {"s": 0.001, "p": 0.024}, "isotropic_a_MHz": {"HSE06": 23.0, "DD-PBE0": 17.5, "r²SCAN": 26.4, "PBEsol": 18.6, "PBEsol on the mesh": 18.4}, "axial_b_MHz": {"HSE06": 16.5, "DD-PBE0": 16.3, "r²SCAN": 16.8, "PBEsol": 15.3, "PBEsol on the mesh": 13.3}, "principal_values_in_HSE06_MHz": [56.0, 7.07, 6.03], "axis_of_b_in_HSE06": "0.65 0.65 -0.40", "quadrupole_coupling_eQVzz/h_MHz": {"HSE06": 7.16, "DD-PBE0": 5.39, "r²SCAN": 5.68, "PBEsol": 3.07, "PBEsol on the mesh": 2.88}, "η_in_HSE06": 0.44}, {"nucleus": "⁶⁹Ga", "count": 2, "place_Å": "-0.73 -3.56 2.03", "from_the_nearest_atom_with_the_most_spin_Å": 2.45, "neighbours": "4 As at 2.45 to 2.48 Å", "spin_on_each_atom": {"HSE06": 0.019, "DD-PBE0": 0.019, "r²SCAN": 0.016, "PBEsol": 0.019, "PBEsol on the mesh": 0.019}, "spin_in_its_sphere_in_HSE06": {"s": -0.002, "p": 0.006, "d": 0.009}, "isotropic_a_MHz": {"HSE06": -35.9, "DD-PBE0": -22.0, "r²SCAN": -24.0, "PBEsol": -7.94, "PBEsol on the mesh": -7.63}, "axial_b_MHz": {"HSE06": 5.46, "DD-PBE0": 4.94, "r²SCAN": 4.85, "PBEsol": 4.27, "PBEsol on the mesh": 4.28}, "principal_values_in_HSE06_MHz": [-43.2, -39.5, -25.0], "axis_of_b_in_HSE06": "0.58 -0.56 0.59"}], "agreement_between_methods": {"about": "Each is against HSE06. The overlap is 1 − Σ|s − s′|/Σ(|s| + |s′|) over all atoms, and is 1 where their spins are the same. The counts and the mean are over the shells above that have a principal value of 5 MHz or more in HSE06, and the mean is of the changes' sizes, in the principal value whose axis lies nearest to that of HSE06's largest.", "DD-PBE0": {"overlap_of_the_atoms'_spins": 0.9, "shells_with_the_same_sign_of_a": "7 of 7", "same_strongest_shell": true, "mean_change_in_the_largest_principal_value_percent": 17}, "r²SCAN": {"overlap_of_the_atoms'_spins": 0.93, "shells_with_the_same_sign_of_a": "7 of 7", "same_strongest_shell": true, "mean_change_in_the_largest_principal_value_percent": 12}, "PBEsol": {"overlap_of_the_atoms'_spins": 0.81, "shells_with_the_same_sign_of_a": "7 of 7", "same_strongest_shell": true, "mean_change_in_the_largest_principal_value_percent": 30}}, "host_crystal": {"space_group": "F-43m", "primitive_cell_Å": ["2.8340 -2.8341 0.0000", "-2.8340 0.0000 -2.8340", "2.8340 2.8341 0.0000"], "supercell_matrix": [[3, 6, 3], [3, 0, 3], [3, 0, -3]], "nearest_image_Å": 17}, "run_times": ["a rough start in PBEsol or PBEsol+U, an HSE06 relaxation, and the couplings in HSE06 and then in the three other methods, and in PBEsol on a mesh, in VASP (215 atoms): 7,409 s on 32 vCPUs (Intel Xeon)."]}